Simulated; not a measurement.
{"formula": "Nd3CoAlS7", "space_group": "P6_3", "property": "a calculation that gave no result", "of": {"calculation": "the dielectric response"}, "method": {"name": "the dielectric response, for the crystal as relaxed in r²SCAN", "program": "our DFT code"}, "notes": ["Perturbation theory here doesn't take r²SCAN with spin. So this calculation moves atoms for the vibrations and the Born charges, and takes the electronic permittivity from HSE06, or failing that from PBEsol. It also repeats the whole in PBEsol, for comparison.", "The remaining notes are on the crystal's structure and ground state.", "Nd is calculated as trivalent, with its 4f electrons held in the core, so their moment and levels are left out. Its PAW file is pslibrary's, regenerated with an added f projector that was set by agreement with VASP.", "r²SCAN can choose the wrong magnetic order, or give one to a crystal that really has none."], "caution": "The crystal's structure or ground state is in some doubt; see the notes after the results.", "structure": {"cell": {"a": 9.903, "c": 6.196}, "sites": [["Nd", "6c", 0.153, 0.3765, 0], ["Co", "2a", 0, 0, 0.3145], ["Al", "2b", "1/3", "2/3", 0.4237], ["S", "2b", "1/3", "2/3", 0.7826], ["S", "6c", 0.0961, 0.23, 0.5806], ["S", "6c", 0.095, 0.5719, 0.278]], "relaxed_in": "r²SCAN", "starting_structure": "a calculated one from the Materials Project"}, "ground_state": {"method": "r²SCAN", "program": "our DFT code", "energy_above_hull_meV_per_atom": 12, "magnetic_order_without_4f_moments": "antiferromagnetic", "kind_of_order_is_decided_in_this_method": false}, "notes_on_the_results": {"notes": ["It was stopped before it finished.", "The remaining notes are on the crystal's structure and ground state.", "In its magnetic order, a distortion shifts atoms by up to 0.02 Å, which is averaged out in the structure that is given.", "Without a U, the gap in r²SCAN of a compound with moments on an open d shell can be several times too narrow."]}, "run_times": {"this_calculation": ["Our DFT code, r²SCAN finite-difference Γ-point phonons with their ground state, unfinished (48 atoms, 40 k-points, spin-polarised): 9.1 h on 16 vCPUs (Intel Xeon)."]}}